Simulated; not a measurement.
{"material": "HfGe on ZnTe(001)", "family": "metallic compounds on III–V and II–VI semiconductors", "design": {"semiconductor": "ZnTe", "face": "(001)", "contact": "HfGe"}, "name": "HfGe on ZnTe(001)", "semiconductor": "ZnTe", "semiconductor_face": "(001)", "contact": "HfGe", "contact_structure": "FeB type", "contact_space_group": "Pnma", "spin": "none, so any magnetic order is left out", "terminating_element": null, "segregated_element": null, "method": "Periodic cells of alternating semiconductor and contact, each with two interfaces and its own orientation of the contact, which takes the strain. The learned potential PET-MAD chose each cell's endings and arrangement. Our DFT code then relaxed all but the semiconductor's middle in r²SCAN (PAW, 480 eV). A barrier joins r²SCAN's Fermi level to the bulk's HSE06 band edges through the electrostatic potential in that middle, with spin–orbit coupling in the valence edge. It and the interface energy are means of the cell's two interfaces. The interface energy is against the bulk semiconductor and the strained contact, whose strain energy is the learned potential's, at the chemical potentials given, which are in the middle of any range that is left free, and against the pure element for any added atoms. That with no reservoir has each cell at the potentials that favour it least, of those that the two crystals allow. A relaxation has settled once its forces are under 0.12 eV/Å and the next step promises under 0.03 eV, or once they are under 0.35 eV/Å and two steps have gained under 0.03 eV.", "check_against_measurements": {"summary": "This method failed its comparison with measurements on such contacts. Against 47 published barriers of cleanly laid contacts on III–V crystals, nearly all pure metals and two on an antimony-covered face, it was 0.30 eV off (root mean square), and 0.19 eV too low on average. The difference between two contacts on one crystal was 0.22 eV off, which is worse than the 0.17 eV of predicting none, though the difference between two semiconductors under one metal did beat that. These compounds, the ordered alloys and interface energies are unchecked. So these values are this method's, and aren't known to be a real contact's.", "properties": {}}, "notes": ["every interface is clean and at 0 K; the search lets the outer 3 to 4 Å of each crystal mix, which for a reactive metal can take up most or all of the contact, as that may be only 11 Å thick", "the search is short and can miss the lowest arrangement, and the barriers have no image lowering or band bending", "the k-mesh is shifted to leave out the zone's centre, so states at a band's very edge aren't sampled; a negative barrier means that the Fermi level lies in the band, and its size is rough", "VASP supplied the band edges' small steps from the k-mesh to the true extrema, and the spin–orbit shift", "the comparison with measurements above has no II–VI crystal; in a separate one, electron barriers on ZnS, ZnTe and CdTe were nearly 0.4 eV too low"], "caution": "Some of these results are doubtful; see the notes after them.", "electron_barrier_eV": 1.08, "hole_barrier_eV": 0.88, "hse06_band_gap_eV": 1.96, "interface_energy_J_per_m2": 0.68, "interface_energy_with_no_reservoir_J_per_m2": 1.28, "values_are": "means over the cells", "cells_without_a_result": 0, "barrier_standard_error_eV": 0.2, "barrier_standard_error_is": "from the difference between a cell's two interfaces", "chemical_potentials_against_the_elements_eV": {"Zn": -0.57, "Te": -0.57, "Hf": -0.69, "Ge": -0.69}, "cells": [{"contact_face": "(011)", "contact_strains_percent": [3.4, -1.8], "area_angstrom2": 93.5, "formula": "Ge32Hf40Te46Zn39", "electron_barrier_eV": 1.11, "hole_barrier_eV": 0.85, "interface_energy_J_per_m2": 0.54, "k_mesh": [4, 4, 1], "largest_force_eV_per_angstrom": 0.067, "relaxation_settled": true, "thickest_mixed_layer_angstrom": 0.0, "contact_atoms": 72, "contact_atoms_over_3.6_angstrom_from_the_semiconductors": 54, "structure_from_the_learned_potential": {"lattice_angstrom": [[4.324, 8.647, 0.0], [-8.647, 4.324, 0.0], [-1.337, 5.846, 41.133]], "species": ["Hf", "Hf", "Hf", "Hf", "Ge", "Ge", "Ge", "Ge", "Ge", "Ge", "Ge", "Ge", "Hf", "Hf", "Hf", "Hf", "Hf", "Hf", "Hf", "Hf", "Te", "Te", "Te", "Te", "Te", "Zn", "Zn", "Zn", "Zn", "Zn", "Te", "Te", "Te", "Te", "Te", "Zn", "Zn", "Zn", "Zn", "Zn", "Te", "Te", "Te", "Te", "Te", "Zn", "Zn", "Zn", "Zn", "Zn", "Te", "Te", "Te", "Te", "Te", "Zn", "Zn", "Zn", "Zn", "Zn", "Te", "Te", "Te", "Te", "Te", "Zn", "Zn", "Zn", "Zn", "Zn", "Te", "Te", "Te", "Te", "Te", "Zn", "Zn", "Zn", "Zn", "Zn", "Te", "Te", "Te", "Te", "Te", "Zn", "Zn", "Zn", "Zn", "Zn", "Te", "Te", "Te", "Te", "Te", "Zn", "Zn", "Zn", "Zn", "Te", "Te", "Te", "Te", "Te", "Te", "Hf", "Hf", "Hf", "Hf", "Hf", "Hf", "Hf", "Hf", "Ge", "Ge", "Ge", "Ge", "Ge", "Ge", "Ge", "Ge", "Hf", "Hf", "Hf", "Hf", "Hf", "Hf", "Hf", "Hf", "Ge", "Ge", "Ge", "Ge", "Ge", "Ge", "Ge", "Ge", "Hf", "Hf", "Hf", "Hf", "Hf", "Hf", "Hf", "Hf", "Ge", "Ge", "Ge", "Ge", "Ge", "Ge", "Ge", "Ge", "Hf", "Hf", "Hf", "Hf"], "cartesian_positions_angstrom": [[1.765, 8.309, -17.691], [-1.861, 8.155, -17.659], [0.28, 1.645, -17.649], [-4.823, 6.126, -17.623], [1.81, 3.834, -16.894], [-0.257, 10.296, -16.863], [-4.409, 11.744, -16.838], [-2.297, 5.324, -16.844], [0.05, 6.677, -16.308], [-2.023, 1.986, -16.079], [-6.544, 4.531, -16.029], [-4.154, 8.397, -16.028], [-0.398, 4.06, -15.334], [-2.506, 10.442, -15.296], [-4.032, 3.889, -15.307], [2.503, 5.914, -15.229], [0.557, 8.789, -14.775], [-2.318, 6.935, -14.757], [-6.136, 6.806, -14.734], [-0.45, 0.346, -14.716], [-0.472, 10.796, -13.088], [-4.302, 11.058, -12.985], [0.1, 6.431, -12.988], [0.23, 2.474, -12.951], [-4.184, 5.781, -12.938], [-5.996, 8.669, -12.711], [2.181, 9.281, -12.512], [-2.103, 6.333, -11.23], [-2.235, 10.925, -11.094], [1.765, 6.496, -10.715], [-2.152, 4.089, -10.015], [-6.431, 8.45, -9.981], [-6.489, 4.55, -9.982], [-2.194, 8.605, -9.929], [2.154, 8.843, -9.884], [-4.313, 4.327, -8.493], [-0.09, 4.288, -8.445], [-8.524, 4.339, -8.394], [-4.337, 8.636, -8.345], [-0.05, 8.685, -8.344], [-0.01, 10.845, -6.877], [-4.32, 6.46, -6.879], [-4.328, 10.82, -6.886], [0.003, 2.169, -6.867], [0.011, 6.47, -6.912], [2.162, 6.486, -5.35], [-2.162, 2.162, -5.35], [-2.162, 6.486, -5.35], [-2.162, 10.809, -5.35], [-6.486, 6.486, -5.35], [2.162, 8.647, -3.822], [-2.162, 4.324, -3.822], [-2.162, 8.647, -3.822], [-6.486, 4.324, -3.822], [-6.486, 8.647, -3.822], [-4.324, 8.647, -2.293], [0.0, 0.0, -2.293], [0.0, 4.324, -2.293], [0.0, 8.647, -2.293], [-4.324, 4.324, -2.293], [-4.324, 10.809, -0.764], [0.0, 2.162, -0.764], [0.0, 6.486, -0.764], [0.0, 10.809, -0.764], [-4.324, 6.486, -0.764], [-2.162, 6.486, 0.764], [-2.162, 10.809, 0.764], [-6.486, 6.486, 0.764], [2.162, 6.486, 0.764], [-2.162, 2.162, 0.764], [-2.162, 8.647, 2.293], [-6.486, 4.324, 2.293], [-6.486, 8.647, 2.293], [2.162, 8.647, 2.293], [-2.162, 4.324, 2.293], [0.0, 4.324, 3.822], [0.0, 8.647, 3.822], [-4.324, 4.324, 3.822], [-4.324, 8.647, 3.822], [-8.647, 4.324, 3.822], [0.0, 6.486, 5.35], [0.0, 10.809, 5.35], [-4.324, 6.486, 5.35], [-4.324, 10.809, 5.35], [0.0, 2.162, 5.35], [-6.493, 6.648, 6.895], [2.166, 6.328, 6.863], [-2.152, 2.244, 6.855], [-2.165, 6.591, 6.87], [-2.164, 10.641, 6.855], [-6.541, 4.298, 8.236], [2.191, 8.62, 8.263], [-2.315, 8.612, 8.5], [-6.312, 8.673, 8.58], [-2.157, 4.413, 8.468], [-0.015, 8.461, 9.605], [-4.426, 3.94, 9.692], [-0.018, -0.047, 9.73], [0.108, 4.504, 9.859], [0.113, 10.49, 11.246], [-0.264, 2.339, 11.563], [0.322, 6.682, 11.755], [-3.309, 7.232, 11.912], [-4.421, 11.443, 11.948], [-5.788, 4.84, 12.014], [-1.73, 10.989, 13.453], [-2.406, 2.337, 13.445], [0.617, 4.417, 13.485], [-4.586, 8.99, 13.604], [-7.981, 5.067, 13.966], [2.103, 7.414, 14.079], [-1.482, 7.284, 14.108], [-4.303, 5.454, 14.25], [0.07, 9.392, 14.769], [-1.839, 4.57, 14.783], [-6.38, 7.216, 14.857], [-4.035, 11.12, 15.112], [-1.535, 0.98, 15.573], [-6.1, 3.874, 15.638], [0.365, 5.973, 15.64], [-3.707, 7.605, 15.726], [-3.569, 3.012, 16.371], [-0.021, 3.154, 16.421], [-2.133, 9.688, 16.473], [-5.787, 9.506, 16.494], [0.858, 8.14, 17.195], [-5.634, 6.004, 17.252], [-2.067, 6.056, 17.214], [-4.214, 12.624, 17.304], [-6.029, 3.162, 18.109], [0.429, 5.293, 18.098], [-1.938, 1.623, 18.064], [-4.086, 8.123, 18.146], [2.694, 6.773, 18.722], [-3.796, 4.56, 18.676], [-1.408, 8.272, 18.695], [0.741, 1.865, 18.727], [-1.298, 3.808, 19.579], [-3.433, 10.316, 19.598], [0.115, 10.407, 19.566], [-6.371, 8.291, 19.611], [3.153, 8.931, 20.328], [-3.322, 6.704, 20.326], [0.24, 6.851, 20.33], [-6.26, 4.716, 20.323], [-3.743, 3.92, 21.192], [2.741, 6.118, 21.227], [0.376, 2.402, 21.221], [-1.794, 8.818, 21.184], [-3.677, 11.886, 21.812], [-1.469, 5.36, 21.818], [0.873, 9.046, 21.802], [-5.591, 6.896, 21.812], [1.028, 4.604, 22.719], [-1.183, 11.048, 22.586], [-1.914, 2.518, 22.688], [-4.063, 9.042, 22.666]]}, "structure_relaxed_in_r2scan": {"lattice_angstrom": [[4.324, 8.647, 0.0], [-8.647, 4.324, 0.0], [-1.306, 5.862, 41.198]], "species": ["Hf", "Hf", "Hf", "Hf", "Ge", "Ge", "Ge", "Ge", "Ge", "Ge", "Ge", "Ge", "Hf", "Hf", "Hf", "Hf", "Hf", "Hf", "Hf", "Hf", "Te", "Te", "Te", "Te", "Te", "Zn", "Zn", "Zn", "Zn", "Zn", "Te", "Te", "Te", "Te", "Te", "Zn", "Zn", "Zn", "Zn", "Zn", "Te", "Te", "Te", "Te", "Te", "Zn", "Zn", "Zn", "Zn", "Zn", "Te", "Te", "Te", "Te", "Te", "Zn", "Zn", "Zn", "Zn", "Zn", "Te", "Te", "Te", "Te", "Te", "Zn", "Zn", "Zn", "Zn", "Zn", "Te", "Te", "Te", "Te", "Te", "Zn", "Zn", "Zn", "Zn", "Zn", "Te", "Te", "Te", "Te", "Te", "Zn", "Zn", "Zn", "Zn", "Zn", "Te", "Te", "Te", "Te", "Te", "Zn", "Zn", "Zn", "Zn", "Te", "Te", "Te", "Te", "Te", "Te", "Hf", "Hf", "Hf", "Hf", "Hf", "Hf", "Hf", "Hf", "Ge", "Ge", "Ge", "Ge", "Ge", "Ge", "Ge", "Ge", "Hf", "Hf", "Hf", "Hf", "Hf", "Hf", "Hf", "Hf", "Ge", "Ge", "Ge", "Ge", "Ge", "Ge", "Ge", "Ge", "Hf", "Hf", "Hf", "Hf", "Hf", "Hf", "Hf", "Hf", "Ge", "Ge", "Ge", "Ge", "Ge", "Ge", "Ge", "Ge", "Hf", "Hf", "Hf", "Hf"], "cartesian_positions_angstrom": [[1.737, 8.288, -17.685], [-1.856, 8.15, -17.683], [0.271, 1.636, -17.687], [-4.816, 6.126, -17.676], [1.783, 3.822, -16.883], [-0.262, 10.286, -16.836], [-4.428, 11.741, -16.833], [-2.292, 5.332, -16.877], [0.056, 6.644, -16.284], [-2.03, 1.988, -16.116], [-6.551, 4.533, -16.086], [-4.132, 8.375, -16.038], [-0.429, 4.053, -15.311], [-2.525, 10.455, -15.294], [-4.038, 3.896, -15.302], [2.523, 5.883, -15.215], [0.576, 8.782, -14.777], [-2.314, 6.887, -14.775], [-6.102, 6.782, -14.755], [-0.473, 0.35, -14.728], [-0.516, 10.81, -13.112], [-4.298, 11.064, -12.992], [0.107, 6.433, -12.991], [0.28, 2.434, -12.941], [-4.169, 5.796, -12.905], [-6.02, 8.658, -12.744], [2.181, 9.321, -12.535], [-2.079, 6.331, -11.226], [-2.231, 10.926, -11.085], [1.751, 6.512, -10.744], [-2.148, 4.096, -9.993], [-6.436, 8.469, -9.984], [-6.492, 4.55, -9.963], [-2.193, 8.605, -9.915], [2.157, 8.853, -9.89], [-4.312, 4.337, -8.49], [-0.09, 4.293, -8.436], [-8.531, 4.333, -8.389], [-4.348, 8.644, -8.352], [-0.041, 8.688, -8.347], [-0.01, 10.85, -6.87], [-4.321, 6.467, -6.872], [-4.329, 10.819, -6.878], [0.005, 2.169, -6.857], [0.011, 6.472, -6.905], [2.162, 6.486, -5.35], [-2.162, 2.162, -5.35], [-2.162, 6.486, -5.35], [-2.162, 10.809, -5.35], [-6.486, 6.486, -5.35], [2.162, 8.647, -3.822], [-2.162, 4.324, -3.822], [-2.162, 8.647, -3.822], [-6.486, 4.324, -3.822], [-6.486, 8.647, -3.822], [-4.324, 8.647, -2.293], [0.0, 0.0, -2.293], [0.0, 4.324, -2.293], [0.0, 8.647, -2.293], [-4.324, 4.324, -2.293], [-4.324, 10.809, -0.764], [0.0, 2.162, -0.764], [0.0, 6.486, -0.764], [0.0, 10.809, -0.764], [-4.324, 6.486, -0.764], [-2.162, 6.486, 0.764], [-2.162, 10.809, 0.764], [-6.486, 6.486, 0.764], [2.162, 6.486, 0.764], [-2.162, 2.162, 0.764], [-2.162, 8.647, 2.293], [-6.486, 4.324, 2.293], [-6.486, 8.647, 2.293], [2.162, 8.647, 2.293], [-2.162, 4.324, 2.293], [0.0, 4.324, 3.822], [0.0, 8.647, 3.822], [-4.324, 4.324, 3.822], [-4.324, 8.647, 3.822], [-8.647, 4.324, 3.822], [0.0, 6.486, 5.35], [0.0, 10.809, 5.35], [-4.324, 6.486, 5.35], [-4.324, 10.809, 5.35], [0.0, 2.162, 5.35], [-6.496, 6.651, 6.901], [2.161, 6.312, 6.866], [-2.151, 2.247, 6.866], [-2.164, 6.597, 6.871], [-2.159, 10.637, 6.851], [-6.531, 4.289, 8.216], [2.169, 8.608, 8.25], [-2.33, 8.618, 8.487], [-6.313, 8.663, 8.591], [-2.162, 4.417, 8.457], [-0.033, 8.443, 9.61], [-4.423, 3.906, 9.7], [-0.023, -0.177, 9.692], [0.093, 4.498, 9.845], [0.118, 10.468, 11.253], [-0.286, 2.368, 11.566], [0.343, 6.652, 11.734], [-3.323, 7.21, 11.901], [-4.398, 11.442, 11.958], [-5.801, 4.853, 11.951], [-1.711, 11.064, 13.464], [-2.413, 2.362, 13.458], [0.597, 4.393, 13.502], [-4.567, 9.0, 13.61], [-7.98, 5.088, 13.926], [2.1, 7.404, 14.055], [-1.474, 7.264, 14.076], [-4.318, 5.456, 14.195], [0.055, 9.398, 14.783], [-1.851, 4.58, 14.822], [-6.38, 7.215, 14.888], [-4.053, 11.14, 15.1], [-1.542, 0.991, 15.551], [-6.116, 3.892, 15.629], [0.374, 5.983, 15.618], [-3.692, 7.608, 15.679], [-3.597, 3.02, 16.388], [-0.027, 3.156, 16.438], [-2.132, 9.696, 16.459], [-5.779, 9.531, 16.491], [0.844, 8.153, 17.177], [-5.628, 5.99, 17.248], [-2.07, 6.074, 17.204], [-4.226, 12.637, 17.291], [-6.029, 3.174, 18.131], [0.43, 5.302, 18.113], [-1.947, 1.629, 18.077], [-4.088, 8.113, 18.133], [2.679, 6.777, 18.713], [-3.783, 4.565, 18.694], [-1.415, 8.293, 18.701], [0.75, 1.865, 18.737], [-1.294, 3.813, 19.605], [-3.451, 10.325, 19.608], [0.115, 10.416, 19.609], [-6.358, 8.284, 19.64], [3.151, 8.945, 20.338], [-3.306, 6.723, 20.345], [0.25, 6.858, 20.346], [-6.225, 4.723, 20.359], [-3.717, 3.924, 21.259], [2.74, 6.124, 21.25], [0.386, 2.396, 21.262], [-1.79, 8.835, 21.222], [-3.673, 11.894, 21.836], [-1.457, 5.35, 21.844], [0.872, 9.058, 21.844], [-5.572, 6.919, 21.858], [1.05, 4.601, 22.768], [-1.163, 11.06, 22.652], [-1.888, 2.509, 22.762], [-4.051, 9.075, 22.724]]}}, {"contact_face": "(010)", "contact_strains_percent": [4.5, -3.7], "area_angstrom2": 112.2, "formula": "Ge42Hf45Te48Zn42", "electron_barrier_eV": 1.06, "hole_barrier_eV": 0.9, "interface_energy_J_per_m2": 0.82, "rough_electron_barriers_at_the_semiconductors_upper_and_lower_faces_from_the_field_in_its_middle_eV": [1.46, 0.66], "k_mesh": [4, 2, 1], "largest_force_eV_per_angstrom": 0.073, "relaxation_settled": true, "thickest_mixed_layer_angstrom": 0.8, "contact_atoms": 87, "contact_atoms_over_3.6_angstrom_from_the_semiconductors": 61, "structure_from_the_learned_potential": {"lattice_angstrom": [[8.647, 0.0, 0.0], [0.0, 12.971, 0.0], [0.096, -2.103, 38.191]], "species": ["Ge", "Ge", "Hf", "Ge", "Ge", "Hf", "Ge", "Hf", "Hf", "Hf", "Hf", "Ge", "Hf", "Hf", "Hf", "Hf", "Ge", "Hf", "Ge", "Hf", "Ge", "Ge", "Ge", "Ge", "Hf", "Hf", "Te", "Te", "Te", "Te", "Te", "Te", "Zn", "Zn", "Zn", "Zn", "Zn", "Zn", "Te", "Te", "Te", "Te", "Te", "Te", "Zn", "Zn", "Zn", "Zn", "Zn", "Zn", "Te", "Te", "Te", "Te", "Te", "Te", "Zn", "Zn", "Zn", "Zn", "Zn", "Zn", "Te", "Te", "Te", "Te", "Te", "Te", "Zn", "Zn", "Zn", "Zn", "Zn", "Zn", "Te", "Te", "Te", "Te", "Te", "Te", "Zn", "Zn", "Zn", "Zn", "Zn", "Zn", "Te", "Te", "Te", "Te", "Te", "Te", "Zn", "Zn", "Zn", "Zn", "Zn", "Zn", "Te", "Te", "Te", "Te", "Te", "Te", "Zn", "Zn", "Zn", "Zn", "Zn", "Te", "Te", "Te", "Te", "Te", "Te", "Hf", "Zn", "Hf", "Hf", "Ge", "Ge", "Ge", "Ge", "Ge", "Ge", "Hf", "Hf", "Hf", "Hf", "Hf", "Ge", "Ge", "Hf", "Hf", "Ge", "Hf", "Ge", "Hf", "Ge", "Hf", "Ge", "Hf", "Hf", "Hf", "Hf", "Hf", "Hf", "Ge", "Ge", "Ge", "Ge", "Ge", "Ge", "Ge", "Ge", "Ge", "Ge", "Ge", "Ge", "Hf", "Hf", "Hf", "Hf", "Hf", "Hf", "Hf", "Hf", "Hf", "Hf", "Hf", "Hf", "Ge", "Ge", "Ge", "Ge", "Ge", "Ge"], "cartesian_positions_angstrom": [[3.171, 0.833, -14.734], [0.315, 5.205, -14.704], [3.768, 11.17, -14.713], [6.003, 9.395, -14.69], [0.859, 10.851, -14.672], [7.323, 12.306, -14.686], [6.608, 2.188, -14.658], [0.903, 2.554, -14.662], [6.627, 6.799, -14.652], [1.543, 7.992, -14.652], [4.438, 3.691, -14.618], [3.71, 6.488, -14.591], [7.347, 4.116, -12.855], [8.006, 9.378, -12.871], [5.138, 0.715, -12.856], [1.675, 12.751, -12.799], [5.808, 11.043, -12.813], [2.192, 5.052, -12.756], [7.952, 1.176, -12.718], [4.437, 8.389, -12.714], [2.948, 2.386, -12.674], [2.116, 9.92, -12.669], [8.609, 6.709, -12.63], [5.003, 5.639, -12.597], [0.812, 2.537, -11.061], [3.949, 11.058, -10.936], [6.375, 8.8, -10.276], [6.915, 4.136, -10.03], [5.914, 0.125, -10.025], [2.479, 8.651, -9.969], [1.818, 0.023, -9.878], [2.386, 4.611, -9.841], [0.05, 8.668, -8.657], [4.646, 4.224, -8.524], [8.187, 12.901, -8.457], [0.209, 4.396, -8.29], [4.461, 8.579, -8.291], [4.03, 0.048, -8.254], [4.308, 2.208, -6.853], [4.41, 6.383, -6.907], [4.309, 10.804, -6.857], [-0.012, 2.126, -6.913], [0.017, 6.599, -6.924], [8.586, 10.762, -6.971], [6.486, 10.809, -5.35], [6.486, 2.162, -5.35], [6.486, 6.486, -5.35], [2.162, 10.809, -5.35], [2.162, 2.162, -5.35], [2.162, 6.486, -5.35], [6.486, 12.971, -3.822], [6.486, 4.324, -3.822], [6.486, 8.647, -3.822], [2.162, 12.971, -3.822], [2.162, 4.324, -3.822], [2.162, 8.647, -3.822], [0.0, 8.647, -2.293], [0.0, 0.0, -2.293], [0.0, 4.324, -2.293], [4.324, 8.647, -2.293], [4.324, 0.0, -2.293], [4.324, 4.324, -2.293], [0.0, 10.809, -0.764], [0.0, 2.162, -0.764], [0.0, 6.486, -0.764], [4.324, 10.809, -0.764], [4.324, 2.162, -0.764], [4.324, 6.486, -0.764], [2.162, 6.486, 0.764], [2.162, 10.809, 0.764], [2.162, 2.162, 0.764], [6.486, 6.486, 0.764], [6.486, 10.809, 0.764], [6.486, 2.162, 0.764], [2.162, 8.647, 2.293], [2.162, 12.971, 2.293], [2.162, 4.324, 2.293], [6.486, 8.647, 2.293], [6.486, 12.971, 2.293], [6.486, 4.324, 2.293], [4.324, 4.324, 3.822], [4.324, 8.647, 3.822], [4.324, 0.0, 3.822], [8.647, 4.324, 3.822], [8.647, 8.647, 3.822], [8.647, 0.0, 3.822], [4.324, 6.486, 5.35], [4.324, 10.809, 5.35], [4.324, 2.162, 5.35], [8.647, 6.486, 5.35], [8.647, 10.809, 5.35], [8.647, 2.162, 5.35], [6.49, 2.152, 6.919], [6.487, 6.398, 6.914], [6.484, 10.867, 6.857], [2.16, 2.256, 6.867], [2.169, 6.386, 6.862], [2.166, 10.828, 6.862], [1.835, 4.328, 8.405], [2.253, 8.627, 8.335], [6.493, 8.667, 8.336], [2.144, 13.002, 8.351], [6.473, 12.96, 8.483], [6.575, 4.268, 8.56], [4.134, 4.186, 9.435], [0.054, 8.702, 9.716], [4.244, 12.922, 9.932], [4.396, 8.707, 9.906], [0.048, 0.02, 9.951], [4.474, 6.325, 11.173], [8.599, 6.486, 11.183], [4.234, 2.279, 11.273], [0.056, 10.756, 11.378], [0.113, 2.201, 11.504], [4.037, 10.765, 11.544], [6.656, 4.349, 11.755], [2.07, 5.643, 12.654], [1.744, 10.698, 13.715], [2.343, 2.941, 13.746], [2.357, 8.0, 13.759], [2.966, 0.295, 13.795], [5.848, 8.882, 13.809], [7.932, 12.141, 13.826], [8.598, 4.597, 13.823], [5.162, 3.468, 13.866], [8.103, 7.343, 13.93], [7.384, 1.91, 14.007], [4.537, 6.288, 14.025], [5.253, 11.616, 14.026], [1.633, 5.902, 15.696], [0.966, 8.764, 15.714], [0.419, 3.025, 15.768], [0.962, 0.39, 15.797], [4.5, 1.538, 15.792], [3.233, 11.683, 15.801], [7.398, 10.2, 15.824], [3.788, 4.368, 15.814], [3.892, 9.067, 15.839], [6.184, 7.396, 15.858], [6.75, 4.77, 15.869], [6.695, 0.067, 15.894], [8.124, 7.418, 17.756], [2.315, 3.081, 17.729], [5.193, 11.718, 17.765], [4.535, 6.267, 17.752], [7.448, 1.966, 17.758], [1.659, 10.569, 17.74], [5.253, 3.421, 17.734], [8.154, 12.077, 17.757], [2.356, 7.744, 17.714], [0.082, 4.81, 17.734], [2.921, 0.466, 17.75], [5.821, 9.115, 17.784], [6.147, 7.345, 19.674], [0.389, 3.047, 19.675], [3.256, 11.678, 19.664], [0.943, 8.706, 19.668], [3.825, 4.382, 19.651], [6.71, 0.078, 19.663], [6.752, 4.74, 19.648], [0.991, 0.434, 19.679], [3.857, 9.057, 19.665], [1.663, 5.884, 19.676], [4.539, 1.566, 19.662], [7.434, 10.22, 19.676], [8.086, 7.409, 21.603], [2.344, 3.104, 21.582], [5.22, 11.743, 21.575], [4.517, 6.238, 21.581], [7.422, 1.95, 21.591], [1.655, 10.592, 21.556], [5.246, 3.44, 21.592], [8.15, 12.103, 21.597], [2.365, 7.751, 21.589], [0.031, 4.804, 21.58], [2.948, 0.5, 21.591], [5.813, 9.121, 21.563]]}, "structure_relaxed_in_r2scan": {"lattice_angstrom": [[8.647, 0.0, 0.0], [0.0, 12.971, 0.0], [0.097, -2.1, 38.256]], "species": ["Ge", "Ge", "Hf", "Ge", "Ge", "Hf", "Ge", "Hf", "Hf", "Hf", "Hf", "Ge", "Hf", "Hf", "Hf", "Hf", "Ge", "Hf", "Ge", "Hf", "Ge", "Ge", "Ge", "Ge", "Hf", "Hf", "Te", "Te", "Te", "Te", "Te", "Te", "Zn", "Zn", "Zn", "Zn", "Zn", "Zn", "Te", "Te", "Te", "Te", "Te", "Te", "Zn", "Zn", "Zn", "Zn", "Zn", "Zn", "Te", "Te", "Te", "Te", "Te", "Te", "Zn", "Zn", "Zn", "Zn", "Zn", "Zn", "Te", "Te", "Te", "Te", "Te", "Te", "Zn", "Zn", "Zn", "Zn", "Zn", "Zn", "Te", "Te", "Te", "Te", "Te", "Te", "Zn", "Zn", "Zn", "Zn", "Zn", "Zn", "Te", "Te", "Te", "Te", "Te", "Te", "Zn", "Zn", "Zn", "Zn", "Zn", "Zn", "Te", "Te", "Te", "Te", "Te", "Te", "Zn", "Zn", "Zn", "Zn", "Zn", "Te", "Te", "Te", "Te", "Te", "Te", "Hf", "Zn", "Hf", "Hf", "Ge", "Ge", "Ge", "Ge", "Ge", "Ge", "Hf", "Hf", "Hf", "Hf", "Hf", "Ge", "Ge", "Hf", "Hf", "Ge", "Hf", "Ge", "Hf", "Ge", "Hf", "Ge", "Hf", "Hf", "Hf", "Hf", "Hf", "Hf", "Ge", "Ge", "Ge", "Ge", "Ge", "Ge", "Ge", "Ge", "Ge", "Ge", "Ge", "Ge", "Hf", "Hf", "Hf", "Hf", "Hf", "Hf", "Hf", "Hf", "Hf", "Hf", "Hf", "Hf", "Ge", "Ge", "Ge", "Ge", "Ge", "Ge"], "cartesian_positions_angstrom": [[3.166, 0.84, -14.741], [0.301, 5.19, -14.741], [3.754, 11.183, -14.711], [6.002, 9.393, -14.701], [0.848, 10.859, -14.667], [7.307, 12.286, -14.701], [6.599, 2.173, -14.672], [0.897, 2.562, -14.697], [6.605, 6.792, -14.652], [1.527, 8.001, -14.645], [4.436, 3.684, -14.619], [3.68, 6.477, -14.598], [7.345, 4.086, -12.891], [7.994, 9.369, -12.891], [5.141, 0.707, -12.855], [1.668, 12.75, -12.783], [5.823, 11.029, -12.794], [2.152, 5.028, -12.75], [7.95, 1.164, -12.732], [4.445, 8.382, -12.728], [2.968, 2.38, -12.667], [2.13, 9.907, -12.692], [8.6, 6.68, -12.67], [4.988, 5.626, -12.612], [0.771, 2.561, -11.071], [3.914, 11.072, -10.924], [6.429, 8.794, -10.239], [6.886, 4.16, -10.035], [5.908, 0.13, -10.02], [2.505, 8.648, -9.944], [1.824, 0.058, -9.872], [2.356, 4.637, -9.841], [0.074, 8.676, -8.644], [4.63, 4.217, -8.548], [8.204, 12.894, -8.456], [0.181, 4.392, -8.307], [4.494, 8.569, -8.293], [4.028, 0.048, -8.257], [4.306, 2.206, -6.849], [4.409, 6.372, -6.895], [4.314, 10.798, -6.851], [-0.018, 2.123, -6.907], [0.023, 6.588, -6.916], [8.589, 10.769, -6.953], [6.486, 10.809, -5.35], [6.486, 2.162, -5.35], [6.486, 6.486, -5.35], [2.162, 10.809, -5.35], [2.162, 2.162, -5.35], [2.162, 6.486, -5.35], [6.486, 12.971, -3.822], [6.486, 4.324, -3.822], [6.486, 8.647, -3.822], [2.162, 12.971, -3.822], [2.162, 4.324, -3.822], [2.162, 8.647, -3.822], [0.0, 8.647, -2.293], [0.0, 0.0, -2.293], [0.0, 4.324, -2.293], [4.324, 8.647, -2.293], [4.324, 0.0, -2.293], [4.324, 4.324, -2.293], [0.0, 10.809, -0.764], [0.0, 2.162, -0.764], [0.0, 6.486, -0.764], [4.324, 10.809, -0.764], [4.324, 2.162, -0.764], [4.324, 6.486, -0.764], [2.162, 6.486, 0.764], [2.162, 10.809, 0.764], [2.162, 2.162, 0.764], [6.486, 6.486, 0.764], [6.486, 10.809, 0.764], [6.486, 2.162, 0.764], [2.162, 8.647, 2.293], [2.162, 12.971, 2.293], [2.162, 4.324, 2.293], [6.486, 8.647, 2.293], [6.486, 12.971, 2.293], [6.486, 4.324, 2.293], [4.324, 4.324, 3.822], [4.324, 8.647, 3.822], [4.324, 0.0, 3.822], [8.647, 4.324, 3.822], [8.647, 8.647, 3.822], [8.647, 0.0, 3.822], [4.324, 6.486, 5.35], [4.324, 10.809, 5.35], [4.324, 2.162, 5.35], [8.647, 6.486, 5.35], [8.647, 10.809, 5.35], [8.647, 2.162, 5.35], [6.488, 2.164, 6.924], [6.485, 6.397, 6.917], [6.485, 10.867, 6.865], [2.164, 2.263, 6.866], [2.172, 6.391, 6.861], [2.165, 10.83, 6.876], [1.812, 4.336, 8.382], [2.263, 8.628, 8.337], [6.491, 8.669, 8.326], [2.154, 13.014, 8.346], [6.479, 12.964, 8.466], [6.567, 4.28, 8.529], [4.12, 4.178, 9.386], [0.052, 8.7, 9.714], [4.26, 12.956, 9.935], [4.404, 8.715, 9.925], [0.051, 0.049, 9.946], [4.463, 6.31, 11.146], [8.576, 6.477, 11.178], [4.227, 2.325, 11.257], [0.1, 10.77, 11.341], [0.115, 2.231, 11.488], [4.093, 10.794, 11.526], [6.643, 4.387, 11.828], [2.05, 5.679, 12.651], [1.752, 10.696, 13.7], [2.345, 2.946, 13.773], [2.33, 7.994, 13.763], [3.012, 0.293, 13.8], [5.849, 8.879, 13.821], [7.921, 12.116, 13.814], [8.619, 4.59, 13.854], [5.174, 3.423, 13.887], [8.085, 7.327, 13.929], [7.422, 1.91, 13.987], [4.539, 6.256, 14.011], [5.227, 11.597, 14.045], [1.64, 5.897, 15.708], [0.937, 8.768, 15.712], [0.432, 3.014, 15.779], [0.952, 0.386, 15.754], [4.509, 1.537, 15.802], [3.22, 11.68, 15.813], [7.381, 10.204, 15.82], [3.794, 4.356, 15.817], [3.866, 9.061, 15.821], [6.16, 7.39, 15.858], [6.747, 4.775, 15.871], [6.699, 0.074, 15.883], [8.113, 7.419, 17.763], [2.334, 3.089, 17.733], [5.202, 11.717, 17.755], [4.554, 6.239, 17.777], [7.471, 1.94, 17.774], [1.671, 10.55, 17.755], [5.273, 3.414, 17.753], [8.156, 12.063, 17.744], [2.362, 7.727, 17.721], [0.068, 4.797, 17.757], [2.911, 0.456, 17.753], [5.815, 9.098, 17.789], [6.158, 7.345, 19.703], [0.399, 3.042, 19.692], [3.268, 11.679, 19.679], [0.924, 8.706, 19.686], [3.81, 4.378, 19.684], [6.698, 0.066, 19.688], [6.741, 4.731, 19.694], [0.974, 0.424, 19.685], [3.84, 9.046, 19.687], [1.652, 5.896, 19.692], [4.53, 1.573, 19.688], [7.419, 10.236, 19.698], [8.1, 7.425, 21.658], [2.341, 3.101, 21.612], [5.225, 11.744, 21.628], [4.531, 6.223, 21.612], [7.436, 1.938, 21.616], [1.676, 10.564, 21.588], [5.242, 3.425, 21.643], [8.167, 12.087, 21.645], [2.369, 7.743, 21.641], [0.033, 4.809, 21.627], [2.939, 0.484, 21.614], [5.801, 9.106, 21.601]]}}], "notes_on_the_results": {"notes": ["in cells 1 and 2 the two interfaces together are rich in the semiconductor's anions, as the search could choose among a face's endings and add atoms; a real contact with fewer to draw on could have another barrier", "the search could add or remove atoms at the chemical potentials given, as if from a reservoir, and the interface energy includes what that gained; had the two crystals been their only source, with pure elements left over, the same cells would give 1.28 J/m², or less if those elements reacted in turn", "the calculated gap is 0.2 to 0.4 eV narrower than the measured one"]}, "run_times": ["structure search with the learned potential PET-MAD, 2 runs (157 to 177 atoms): 672 to 910 s each on 16 vCPUs (AMD EPYC).", "r²SCAN relaxation in our DFT code (157 atoms): 396 s on 16 vCPUs (Intel Xeon).", "r²SCAN single point in our DFT code (157 atoms): 1,054 s on 60 vCPUs (AMD EPYC).", "r²SCAN relaxation in our DFT code (177 atoms): 188 s on 60 vCPUs (AMD EPYC).", "r²SCAN single point in our DFT code (177 atoms): 276 s on 60 vCPUs (AMD EPYC)."]}